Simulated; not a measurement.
{"series": "Crystals of M(C4H9Se)2(C5H5)2 (C4H9Se is CC(C)(C)[Se-]; C5H5 is c1cc[cH-]c1)", "what_changes": "the metal M, or the crystal's form", "about": "These values are gathered from the members' own records, and the series may have further members that aren't given here. A pair of members is compared in the methods that have both. The methods disagree on it if two put it in opposite orders, each by more than any stated margin, and it's otherwise too close to tell if one is within that margin. Signs are counted likewise. A percentage is null where the mean size is within the margin. Agreement between methods doesn't show that they're right.", "quantities": [{"quantity": "the static energy of sublimation, in kJ/mol", "methods_and_checks": ["Plane-wave PAW DFT in VASP 6.6.1, at 520 eV, without spin–orbit coupling. rev-vdW-DF2 relaxed the crystal, with its cell and in its starting symmetry unless a mode at Γ proved clearly unstable, and the free molecule. r²SCAN-D4, r²SCAN+rVV10 and, in all but the dearest crystals, PBE0-D4 are single points on those structures. The compound is taken to stay this crystal and to evaporate whole: melting, other crystal forms, the loss of a ligand and decomposition weren't calculated, so a value doesn't show that it can be sublimed. In a check against measurements, rev-vdW-DF2 met our marks for enthalpies and temperatures, but missed our mark for changes between like compounds. They're mostly halides, carbonyls, cyclopentadienyls and β-diketonates, with no amide or alkoxide. Some vibrations, single points and gases' shapes were redone after its first scores. On 69 measured crystals the enthalpy's mean error was 13% in rev-vdW-DF2, 13% in r²SCAN-D4, 19% in r²SCAN+rVV10 and 11% in PBE0-D4, with biases of +8%, +3%, +17% and +3%. Part of that is the measurements', as two of one compound differ by 13% on average, in the 39 that have several. In rev-vdW-DF2 the change between 92 like pairs was off by 14 kJ/mol (81% of its mean size), with the right sign in 40 of the 53 changes of 10 kJ/mol or more. On 29, the kelvins at which a measured pressure is reached were off by 8%, 12%, 8% and 12%, in that order of methods, and the pressures by a mean 1.0, 1.6, 1.0 and 1.7 powers of ten. For the 16 metal-organics, hypothetical packings included, log10 of the calculated pressure over the measured one averaged +1.2, +1.9, +0.1 and +2.4, and 9 M(acac)3's entropies of sublimation were 12 to 20% too high, which r²SCAN+rVV10's high enthalpies offset. Hypothetical packings were off by 24% in 25 enthalpies and 15% in 6 temperatures, in rev-vdW-DF2. The worst temperature, ZrBr4's, was off by -44%."], "members": [{"member": "Ti(C4H9Se)2(C5H5)2 in C2/c, COD 4001228", "rev-vdW-DF2": 130.9, "r²SCAN-D4": 109.1, "r²SCAN+rVV10": 129.6, "PBE0-D4": 108.2}, {"member": "Zr(C4H9Se)2(C5H5)2 in P4_12_12, COD 4001229", "rev-vdW-DF2": 141.9, "r²SCAN-D4": 122.3, "r²SCAN+rVV10": 143.6, "PBE0-D4": 123.8}, {"member": "Hf(C4H9Se)2(C5H5)2 in P4_12_12, hypothetical, packed as its analogue in COD 4001229", "rev-vdW-DF2": 141.6, "r²SCAN-D4": 121.5, "r²SCAN+rVV10": 143.0, "PBE0-D4": 123.4}], "agreement": {"margin": 2.0, "all methods": {"on_each_member's_sign": {"agree": 3, "disagree": 0}, "on_each_pair's_order": {"agree": 2, "disagree": 0, "too_close_to_tell": 1}}, "r²SCAN-D4 against rev-vdW-DF2": {"on_each_member's_sign": {"agree": 3, "disagree": 0}, "on_each_pair's_order": {"agree": 2, "disagree": 0, "too_close_to_tell": 1}, "mean_difference": -20.5, "mean_absolute_difference_as_percent_of_the_mean_size": 14.8, "mean_absolute_difference_in_changes_between_members_as_percent_of_their_mean_size": 20.0}, "r²SCAN+rVV10 against rev-vdW-DF2": {"on_each_member's_sign": {"agree": 3, "disagree": 0}, "on_each_pair's_order": {"agree": 2, "disagree": 0, "too_close_to_tell": 1}, "mean_difference": 0.6, "mean_absolute_difference_as_percent_of_the_mean_size": 1.1, "mean_absolute_difference_in_changes_between_members_as_percent_of_their_mean_size": 27.3}, "PBE0-D4 against rev-vdW-DF2": {"on_each_member's_sign": {"agree": 3, "disagree": 0}, "on_each_pair's_order": {"agree": 2, "disagree": 0, "too_close_to_tell": 1}, "mean_difference": -19.7, "mean_absolute_difference_as_percent_of_the_mean_size": 14.2, "mean_absolute_difference_in_changes_between_members_as_percent_of_their_mean_size": 41.8}}}, {"quantity": "the temperature at which the crystal's vapour pressure is 133 Pa, in K", "methods_and_checks": ["Plane-wave PAW DFT in VASP 6.6.1, at 520 eV, without spin–orbit coupling. rev-vdW-DF2 relaxed the crystal, with its cell and in its starting symmetry unless a mode at Γ proved clearly unstable, and the free molecule. r²SCAN-D4, r²SCAN+rVV10 and, in all but the dearest crystals, PBE0-D4 are single points on those structures. The compound is taken to stay this crystal and to evaporate whole: melting, other crystal forms, the loss of a ligand and decomposition weren't calculated, so a value doesn't show that it can be sublimed. Every method shares rev-vdW-DF2's harmonic vibrations. The crystal has no thermal expansion or disorder, which overstates the entropy of sublimation and the pressure. The gas is ideal, with one conformer and any mirror image. Above its melting point the real pressure is the liquid's, which is lower. In a check against measurements, rev-vdW-DF2 met our marks for enthalpies and temperatures, but missed our mark for changes between like compounds. They're mostly halides, carbonyls, cyclopentadienyls and β-diketonates, with no amide or alkoxide. Some vibrations, single points and gases' shapes were redone after its first scores. On 69 measured crystals the enthalpy's mean error was 13% in rev-vdW-DF2, 13% in r²SCAN-D4, 19% in r²SCAN+rVV10 and 11% in PBE0-D4, with biases of +8%, +3%, +17% and +3%. Part of that is the measurements', as two of one compound differ by 13% on average, in the 39 that have several. In rev-vdW-DF2 the change between 92 like pairs was off by 14 kJ/mol (81% of its mean size), with the right sign in 40 of the 53 changes of 10 kJ/mol or more. On 29, the kelvins at which a measured pressure is reached were off by 8%, 12%, 8% and 12%, in that order of methods, and the pressures by a mean 1.0, 1.6, 1.0 and 1.7 powers of ten. For the 16 metal-organics, hypothetical packings included, log10 of the calculated pressure over the measured one averaged +1.2, +1.9, +0.1 and +2.4, and 9 M(acac)3's entropies of sublimation were 12 to 20% too high, which r²SCAN+rVV10's high enthalpies offset. Hypothetical packings were off by 24% in 25 enthalpies and 15% in 6 temperatures, in rev-vdW-DF2. The worst temperature, ZrBr4's, was off by -44%."], "members": [{"member": "Ti(C4H9Se)2(C5H5)2 in C2/c, COD 4001228", "rev-vdW-DF2": 514.0, "r²SCAN-D4": 425.0, "r²SCAN+rVV10": 508.0, "PBE0-D4": 421.0}, {"member": "Zr(C4H9Se)2(C5H5)2 in P4_12_12, COD 4001229", "rev-vdW-DF2": 465.0, "r²SCAN-D4": 397.0, "r²SCAN+rVV10": 470.0, "PBE0-D4": 402.0}, {"member": "Hf(C4H9Se)2(C5H5)2 in P4_12_12, hypothetical, packed as its analogue in COD 4001229", "rev-vdW-DF2": 467.0, "r²SCAN-D4": 397.0, "r²SCAN+rVV10": 471.0, "PBE0-D4": 403.0}], "agreement": {"margin": 5.0, "all methods": {"on_each_member's_sign": {"agree": 3, "disagree": 0}, "on_each_pair's_order": {"agree": 2, "disagree": 0, "too_close_to_tell": 1}}, "r²SCAN-D4 against rev-vdW-DF2": {"on_each_member's_sign": {"agree": 3, "disagree": 0}, "on_each_pair's_order": {"agree": 2, "disagree": 0, "too_close_to_tell": 1}, "mean_difference": -75.7, "mean_absolute_difference_as_percent_of_the_mean_size": 15.7, "mean_absolute_difference_in_changes_between_members_as_percent_of_their_mean_size": 42.9}, "r²SCAN+rVV10 against rev-vdW-DF2": {"on_each_member's_sign": {"agree": 3, "disagree": 0}, "on_each_pair's_order": {"agree": 2, "disagree": 0, "too_close_to_tell": 1}, "mean_difference": 1.0, "mean_absolute_difference_as_percent_of_the_mean_size": 1.0, "mean_absolute_difference_in_changes_between_members_as_percent_of_their_mean_size": 22.4}, "PBE0-D4 against rev-vdW-DF2": {"on_each_member's_sign": {"agree": 3, "disagree": 0}, "on_each_pair's_order": {"agree": 2, "disagree": 0, "too_close_to_tell": 1}, "mean_difference": -73.3, "mean_absolute_difference_as_percent_of_the_mean_size": 15.2, "mean_absolute_difference_in_changes_between_members_as_percent_of_their_mean_size": 61.2}}}]}